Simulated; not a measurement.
{"step": "H in the O vacancy → the vacancy + H on a nearby anion, in a cell of charge +1", "site": "a vacancy of O", "place": "2.4 Å into the amorphous La₂O₃ from interface 1, amorphous La₂O₃ under amorphous SiO₂", "stack": "amorphous La₂O₃ on amorphous SiO₂", "series": ["the reactions of one O vacancy (at O62, a vacancy of O) in a stack of amorphous La₂O₃ on amorphous SiO₂, by the reagent", "the step H in the O vacancy → the vacancy + H on a nearby anion, in a cell of charge +1, at the O vacancy of amorphous La₂O₃ in a stack of amorphous La₂O₃ on amorphous SiO₂, by its depth at interface 1, amorphous La₂O₃ under amorphous SiO₂"], "model": "The clean cell has 195 atoms and is 11.0 × 11.0 Å in the plane. It repeats 13 Å of amorphous La₂O₃ and 13 Å of amorphous SiO₂, with no vacuum. The periodic stack has 13 Å of amorphous La₂O₃ and 13 Å of amorphous SiO₂, with two abrupt interfaces and no hydrogen. Both glasses were melted and quenched together, with walls to keep their cations from mixing, on the learned potential NEP89, and then annealed on the learned potential PET-MAD, while a restraint kept the layers from polarising along the normal. This one was chosen from 8 that r²SCAN relaxed, by their energies, gaps, built-in fields and odd coordinations. r²SCAN aged it by keeping whichever of 280 local disturbances lowered it, and relaxed its atoms and its period at a fixed area. It is one model of many possible local structures.", "method": "Plane-wave PAW DFT in our DFT code, with waves that fade out about a cutoff of 510 eV and end at 561, the one k-point (¼, ¼, ¼) and 0.01 eV of Gaussian smearing. A model of springs sketched routes for this step, with its possible partners and the sides from which they meet. A learned potential followed those, and proposed 4 routes. The meta-GGA r²SCAN took a single point at each one's top, and relaxed the ends of the lowest 3, with all atoms free in a fixed lattice. It ran a climbing-image nudged elastic band of five inner images on 2 of them, and the one with about the lowest top is given, with a preference for the named bonds and for low ends. The screened hybrid HSE06 then relaxed that route's ends and band again. The values in the double range-separated hybrid HISS are single points on HSE06's structures. A charge's periodic images are removed by this study's own solution of Komsa and Pasquarello's model for layered dielectrics. A band edge is the bulk's in the same functional, lined up by the potential in its layer. Every functional's start, top and end were solved with a search for lower electronic states. This is one step at one site of one model, and another mechanism can be lower. The energies have no vibrations, tunnelling or temperature.", "known_errors": "Against 10 measured activation energies of H₂'s reaction with dangling bonds and of the H's loss, with zero-point terms, HSE06 was 0.35 eV off on average (16% of their size). That missed our marks, but beat predicting no change between like cases. The others' mean misses were: HISS 0.36 eV (17%), r²SCAN 0.39 eV (18%). At the Si and Ge of a channel, its barriers counted from H₂ in the gas were on average 0.33 eV too low (21%), and its energies to free an H atom 0.48 eV too high (18%). Some of the measured barriers count from H₂ dissolved in the oxide, which could move that first error by 0.1 eV (6%) either way. Those are all in Si, SiGe, SiC or SiO₂, and no other material's, passivant's or step's energy was checked. In 162 cases drawn at random, a wider search from another seed found a top over 0.1 eV lower in r²SCAN for 11, by up to 1.05 eV (65% of its barrier). In 124 cases, VASP's r²SCAN barrier on the same structures differed by 0.01 eV on average (0.9%).", "notes": ["In HSE06 and r²SCAN an atom over 5 Å away moves by over 0.4 Å between the ends, so the energies may include a change in the stack itself.", "The two paths differ in whether La17–O142 and La20–O73 change, so some of the functionals' spread may come from that.", "In r²SCAN the end is lower with more unpaired spins than the path had, and has that state's energy, without a relaxation of its own."], "conventions": "The reaction energy is the end's less the start's. Each is this route's own local minimum, with the reactants or the products side by side, and their lowest form can lie well under it. Atoms keep their numbers in the clean stack, but for added ones and the site's own H, which follow those, and z runs across the layers. Each near atom is given in one periodic image, so a bond may cross the cell's edge. An IAO charge is an atom's charge in our DFT code's intrinsic atomic orbitals. This thin cell's gap is wider than the bulk's, so it can hold a carrier on atoms that it would leave in a thick layer.", "bonds_in_HSE06": {"broken": ["La8–O178", "La10–O81", "La14–O79", "La15–H196", "La17–O142", "La27–O55", "La31–O45", "La33–O81"], "formed": ["La2–O160", "La10–O195", "La14–O56", "La17–O89", "La18–O55", "La20–O73", "La31–O79", "La35–O178", "O45–H196"]}, "barrier_eV": {"HSE06": 2.54, "HISS": 2.71, "r²SCAN": 2.38}, "reverse_barrier_eV": {"HSE06": 0.86, "HISS": 1.03, "r²SCAN": 0.64}, "reaction_energy_eV": {"HSE06": 1.69, "HISS": 1.68, "r²SCAN": 1.74}, "agreement_of_the_functionals": {"spread_of_the_barrier": "0.33 eV, or 13% of HSE06's barrier", "all_give_the_reaction_energy_one_sign": true}, "paths": {"HSE06": {"distance_along_it_angstrom": [0.0, 1.35, 2.61, 4.09, 4.9, 5.71, 6.6], "uncorrected_energy_eV": [0.0, 0.16, 0.28, 2.64, 2.11, 1.87, 1.78], "lengths_angstrom": {"La2–O160": [3.45, 3.24, 3.01, 3.01, 3.01, 3.01, 3.0], "La8–O178": [2.55, 3.14, 3.55, 3.57, 3.56, 3.57, 3.52], "La10–O81": [2.83, 3.0, 3.22, 3.22, 3.23, 3.24, 3.27], "La10–O195": [3.42, 3.04, 2.77, 2.78, 2.79, 2.79, 2.83], "La14–O56": [3.53, 3.35, 3.01, 3.0, 2.98, 2.98, 3.0], "La14–O79": [2.68, 3.04, 3.86, 3.95, 3.99, 4.01, 4.01], "La15–H196": [2.58, 2.64, 2.76, 3.22, 3.23, 3.23, 3.25], "La17–O89": [3.93, 3.41, 3.15, 3.02, 2.98, 2.99, 2.58], "La17–O142": [2.52, 2.61, 2.67, 2.66, 2.65, 2.72, 3.37], "La18–O55": [3.7, 3.06, 2.69, 2.68, 2.7, 2.7, 2.67], "La20–O73": [3.26, 3.17, 3.1, 3.01, 2.89, 2.84, 2.65], "La24–H196": [2.97, 3.08, 2.91, 2.39, 2.57, 2.94, 3.1], "La27–O55": [2.83, 3.46, 3.8, 3.8, 3.77, 3.77, 3.8], "La31–O45": [2.66, 2.72, 2.99, 3.4, 3.45, 3.66, 3.86], "La31–O79": [4.07, 3.72, 2.93, 2.73, 2.67, 2.65, 2.66], "La33–O81": [2.63, 2.89, 3.17, 3.17, 3.17, 3.18, 3.23], "La34–H196": [3.12, 3.0, 2.82, 2.4, 2.54, 2.65, 2.67], "La35–O178": [3.73, 3.13, 2.73, 2.69, 2.68, 2.68, 2.76], "O45–H196": [3.38, 3.34, 3.03, 1.33, 0.98, 0.97, 0.97]}}, "r²SCAN": {"distance_along_it_angstrom": [0.0, 0.97, 2.01, 2.85, 4.01, 5.09, 6.24], "uncorrected_energy_eV": [0.0, 0.07, 0.13, 0.37, 2.47, 2.06, 1.84], "lengths_angstrom": {"La2–O160": [3.39, 3.24, 3.06, 2.96, 2.95, 2.95, 2.95], "La8–O178": [2.59, 2.99, 3.33, 3.49, 3.5, 3.49, 3.49], "La10–O81": [2.79, 2.9, 3.06, 3.18, 3.18, 3.19, 3.21], "La10–O195": [3.36, 3.13, 2.93, 2.83, 2.84, 2.85, 2.87], "La14–O56": [3.42, 3.34, 3.04, 2.93, 2.92, 2.92, 2.91], "La14–O79": [2.71, 2.9, 3.67, 3.97, 4.02, 4.05, 4.08], "La15–H196": [2.64, 2.69, 2.82, 2.94, 3.28, 3.2, 3.25], "La17–O89": [3.76, 3.31, 3.16, 2.97, 2.92, 2.89, 2.7], "La18–O55": [3.7, 3.25, 2.91, 2.72, 2.72, 2.73, 2.68], "La24–H196": [2.94, 3.04, 3.03, 2.7, 2.4, 2.67, 3.1], "La27–O55": [2.82, 3.27, 3.61, 3.79, 3.79, 3.76, 3.79], "La31–O45": [2.68, 2.72, 2.89, 3.05, 3.38, 3.46, 3.82], "La31–O79": [4.06, 3.86, 3.16, 2.82, 2.71, 2.66, 2.63], "La33–O81": [2.58, 2.79, 3.04, 3.2, 3.22, 3.23, 3.29], "La34–H196": [3.1, 3.01, 2.91, 2.65, 2.41, 2.57, 2.66], "La35–O178": [3.67, 3.25, 2.89, 2.74, 2.72, 2.72, 2.75], "O45–H196": [3.32, 3.31, 3.2, 2.67, 1.31, 0.97, 0.98]}}}, "hydrogen's_vibrations_in_r²SCAN": {"moving_atoms_with_all_others_held": ["H196"], "harmonic_modes_per_cm": {"start": [510, 635, 644], "top": ["1362i", 547, 1378], "end": [771, 893, 3334]}, "zero_point_energy_to_add_eV": {"barrier": {"H": 0.008, "D": 0.006}, "reverse_barrier": {"H": -0.19, "D": -0.135}, "reaction_energy": {"H": 0.199, "D": 0.141}}}, "rates": {"about": "Estimates as (kT/h) exp(−barrier/kT), with any zero-point term above, and with no entropy or tunnelling. They are for atoms that already lie as at that end, so the supply of a reactant isn't in them. A barrier under 0.15 eV has none, nor has a path with no top between its ends, or an end that is held or that lies over a dip. The isotope ratio is from the harmonic partition functions of the modes above. An error of 0.1 eV is a factor of 18 at 125 °C, and of 6 at 400 °C.", "forward at 125 °C": {"log10_per_second": {"HSE06": -19.3, "HISS": -21.5, "r²SCAN": -17.3}, "spread_in_decades": 4.2, "rate_over_that_with_D_for_every_moving_H": 1.2}, "forward at 400 °C": {"log10_per_second": {"HSE06": -5.9, "HISS": -7.2, "r²SCAN": -4.7}, "spread_in_decades": 2.5, "rate_over_that_with_D_for_every_moving_H": 1.3}, "reverse at 125 °C": {"log10_per_second": {"HSE06": 4.4, "HISS": 2.3, "r²SCAN": 7.2}, "spread_in_decades": 4.9, "rate_over_that_with_D_for_every_moving_H": 5.1}, "reverse at 400 °C": {"log10_per_second": {"HSE06": 8.1, "HISS": 6.9, "r²SCAN": 9.8}, "spread_in_decades": 2.9, "rate_over_that_with_D_for_every_moving_H": 2.7}}, "electrons_in_HSE06": {"gap of amorphous La₂O₃, eV": 4.72, "start": {"iao_charges": {"H196": -0.39, "La15": 1.24, "La12": 1.05, "La24": 1.16, "La34": 1.16, "O45": -0.75}, "localised orbitals over the valence edge of amorphous La₂O₃": [{"eV": 4.88, "spin": "both", "filling": 0.0, "largest_shares": {"H196": 0.11, "La15": 0.08, "La7": 0.08, "O167": 0.06}}]}, "top": {"iao_charges": {"H196": 0.04, "La15": 1.19, "La12": 0.98, "La24": 1.02, "La34": 1.03, "O45": -0.77}, "localised orbitals over the valence edge of amorphous La₂O₃": [{"eV": 2.88, "spin": "both", "filling": 1.0, "largest_shares": {"H196": 0.41, "O45": 0.14, "La15": 0.07, "La12": 0.06}}, {"eV": 5.11, "spin": "both", "filling": 0.0, "largest_shares": {"La3": 0.07, "H196": 0.06, "O134": 0.06, "La15": 0.06}}]}, "end": {"iao_charges": {"H196": 0.35, "La15": 1.1, "La12": 0.9, "La24": 1.01, "La34": 1.01, "O45": -0.77}, "localised orbitals over the valence edge of amorphous La₂O₃": [{"eV": 3.53, "spin": "up", "filling": 1.0, "largest_shares": {"La12": 0.17, "La34": 0.15, "La3": 0.14, "La24": 0.1}}, {"eV": 3.53, "spin": "down", "filling": 1.0, "largest_shares": {"La12": 0.17, "La15": 0.16, "La24": 0.12, "La34": 0.11}}, {"eV": 4.91, "spin": "down", "filling": 0.0, "largest_shares": {"La15": 0.11, "La7": 0.07, "La12": 0.06, "La3": 0.06}}]}}, "ends_in_HSE06": {"start": [{"atom": "H196", "bonds_angstrom": {"La15": 2.577}}, {"atom": "La15", "bonds_angstrom": {"O167": 2.341, "O140": 2.396, "O84": 2.399, "O63": 2.477, "O187": 2.513, "H196": 2.577}}, {"atom": "La12", "bonds_angstrom": {"O168": 2.271, "O134": 2.356, "O88": 2.358, "O167": 2.412, "O74": 2.623}}, {"atom": "La24", "bonds_angstrom": {"O48": 2.328, "O131": 2.357, "O142": 2.381, "O45": 2.469, "O187": 2.753, "O181": 2.805}}, {"atom": "La34", "bonds_angstrom": {"O89": 2.21, "O190": 2.366, "O126": 2.547, "O64": 2.585, "O45": 2.607, "O63": 2.618}}, {"atom": "O45", "bonds_angstrom": {"La36": 2.287, "La24": 2.469, "La34": 2.607, "La31": 2.658}, "bond_angles_degrees": [99.2, 100.8, 101.6, 105.7, 119.2, 125.3]}], "end": [{"atom": "H196", "bonds_angstrom": {"O45": 0.975}}, {"atom": "La15", "bonds_angstrom": {"O84": 2.376, "O140": 2.38, "O167": 2.384, "O63": 2.456, "O187": 2.526}}, {"atom": "La12", "bonds_angstrom": {"O134": 2.344, "O88": 2.36, "O167": 2.4, "O168": 2.426, "O74": 2.582}}, {"atom": "La24", "bonds_angstrom": {"O142": 2.246, "O131": 2.355, "O48": 2.375, "O45": 2.671, "O187": 2.716, "O181": 2.781}}, {"atom": "La34", "bonds_angstrom": {"O190": 2.241, "O126": 2.362, "O89": 2.388, "O45": 2.622, "O64": 2.666, "O63": 2.846}}, {"atom": "O45", "bonds_angstrom": {"H196": 0.975, "La36": 2.411, "La34": 2.622, "La24": 2.671}, "bond_angles_degrees": [82.0, 98.9, 107.3, 111.3, 117.2, 136.2]}]}, "near_atoms_in_HSE06_angstrom": {"start": {"H196": [-1.51, 0.62, -0.35], "O45": [1.52, -0.73, 0.28], "La24": [-0.41, -2.13, -0.34], "La34": [1.32, 1.86, 0.09], "O63": [-0.17, 1.73, 2.23], "La15": [-2.47, 0.83, 2.04], "O187": [-2.04, -1.64, 1.82], "O142": [1.27, -2.65, -1.95], "La36": [2.58, -1.85, 1.97], "O89": [1.12, 2.04, -2.11], "O181": [0.21, -2.9, 2.28], "O126": [3.54, 1.2, -0.97], "Si106": [-1.12, -2.3, 2.98], "O131": [-1.72, -2.79, -2.19], "La31": [3.18, -1.18, -1.74], "Si102": [0.37, 2.24, 3.66], "O172": [-0.7, -1.1, 4.04], "La12": [-3.61, 1.98, -1.69], "O190": [1.05, 4.21, 0.14], "O167": [-4.09, 1.84, 0.67], "O70": [4.45, -1.35, 0.34], "O64": [3.26, 2.59, 1.64], "O46": [0.87, 0.94, 4.5], "O48": [-0.52, -4.45, -0.15], "La27": [-0.21, -2.78, -4.04], "O134": [-3.93, -0.02, -2.9], "La1": [4.75, 0.89, 0.91], "O54": [2.47, -4.15, 0.69], "Si124": [0.57, -0.59, 4.9], "O157": [4.0, -0.24, 3.08], "La20": [3.15, 2.59, -3.13], "O79": [1.91, -2.91, -5.19], "O178": [1.35, 2.75, -4.84], "La17": [1.52, -5.11, -1.46], "La35": [2.32, -0.71, -5.83], "O195": [-1.44, 1.87, -5.86], "O55": [-2.73, -2.1, -5.13], "La18": [-5.27, 0.56, -4.72], "La8": [-0.2, 4.72, -5.28], "La10": [1.51, 2.68, -7.39], "O73": [4.68, 4.65, -5.14], "O81": [2.14, 5.33, -6.61], "La14": [1.07, -3.91, -7.53], "O56": [-0.4, 3.9, -7.89], "La2": [4.81, -2.48, -8.04], "La33": [4.58, 4.79, -7.43], "O160": [2.81, -2.1, -10.82]}, "top, those over 0.1 Å from the start": {"H196": [0.0, 0.0, 0.0], "O45": [1.12, -0.57, 0.45], "La24": [-0.48, -2.32, -0.27], "La34": [1.39, 1.96, -0.04], "La15": [-2.4, 0.76, 1.99], "O187": [-2.1, -1.73, 1.86], "O142": [1.3, -2.74, -1.74], "O89": [1.25, 2.74, -2.23], "O126": [3.44, 1.15, -1.08], "O131": [-1.67, -2.89, -2.23], "La31": [3.26, -1.38, -2.06], "La12": [-3.45, 1.98, -1.73], "O190": [1.17, 4.18, 0.35], "O167": [-4.01, 1.77, 0.59], "O70": [4.32, -1.42, 0.28], "O64": [3.43, 2.58, 1.58], "O48": [-0.54, -4.65, -0.12], "La27": [0.03, -2.7, -3.85], "O134": [-3.92, -0.05, -2.73], "La1": [4.77, 0.81, 0.75], "La20": [3.38, 2.56, -3.25], "O79": [2.29, -2.38, -4.42], "O178": [1.81, 2.06, -5.0], "La17": [1.53, -5.36, -1.4], "La35": [2.37, -0.46, -5.72], "O195": [-1.04, 2.18, -5.98], "O55": [-3.37, -1.72, -5.24], "La18": [-5.01, 0.36, -4.78], "La8": [-0.34, 4.9, -5.23], "La10": [1.34, 2.66, -7.34], "O73": [4.59, 4.51, -5.19], "O81": [1.82, 5.64, -6.2], "La14": [0.69, -3.97, -7.66], "O56": [-0.35, 4.24, -7.93], "La2": [4.55, -2.51, -8.07], "O160": [2.96, -2.08, -10.59]}, "end, those over 0.1 Å from the start": {"H196": [0.62, 0.03, 1.58], "O45": [1.15, -0.46, 0.93], "La24": [-0.48, -2.22, -0.25], "La34": [1.32, 1.92, -0.16], "O63": [-0.21, 1.58, 2.22], "O187": [-2.06, -1.7, 1.9], "O142": [1.25, -2.24, -1.68], "La36": [2.66, -2.01, 1.99], "O89": [1.31, 2.99, -2.29], "O181": [0.19, -2.99, 2.34], "O126": [3.31, 1.01, -1.05], "Si106": [-1.13, -2.38, 3.04], "La31": [3.33, -1.27, -2.15], "Si102": [0.35, 2.14, 3.62], "O172": [-0.71, -1.2, 4.12], "La12": [-3.5, 1.99, -1.74], "O190": [1.09, 4.09, 0.37], "O167": [-4.14, 1.82, 0.57], "O70": [4.34, -1.48, 0.36], "O64": [3.28, 2.48, 1.57], "O48": [-0.49, -4.59, -0.14], "La27": [0.04, -2.57, -3.8], "O134": [-4.2, -0.04, -2.68], "La1": [4.69, 0.77, 0.78], "O54": [2.47, -4.28, 0.69], "La20": [3.41, 2.75, -3.48], "O79": [2.32, -2.31, -4.38], "O178": [1.78, 2.19, -5.07], "La17": [1.5, -5.59, -1.43], "La35": [2.36, -0.42, -5.77], "O195": [-1.1, 2.18, -6.01], "O55": [-3.36, -1.64, -5.22], "La18": [-5.03, 0.41, -4.83], "La8": [-0.32, 5.01, -5.22], "La10": [1.32, 2.71, -7.38], "O73": [4.53, 4.47, -5.14], "O81": [1.81, 5.71, -6.19], "La14": [0.67, -3.91, -7.67], "O56": [-0.35, 4.28, -7.96], "La2": [4.56, -2.5, -8.07], "O160": [2.98, -2.07, -10.58]}}, "other_routes_in_r²SCAN": ["Its top lies 0.09 eV over the given one's."], "run_times": ["r²SCAN relaxation in our DFT code (195 atoms): 94 s on 16 vCPUs (AMD EPYC).", "r²SCAN single point with a search for lower states in our DFT code, 5 runs (195 atoms): 114 to 1,280 s each on 16 vCPUs (AMD EPYC, AMD EPYC 9755, Intel Xeon).", "sketches of the reaction's routes from a model of springs: 3 s on 2 vCPUs (Intel Xeon).", "searches for saddles and their ends with a learned potential, and not DFT (195 atoms): 11 s on one shared H100.", "r²SCAN single point in our DFT code, 4 runs (195 atoms): 38 to 456 s each on 16 vCPUs (AMD EPYC, Intel Xeon).", "r²SCAN relaxation of a reaction's end in our DFT code, 6 runs (195 atoms): 139 to 653 s each on 16 vCPUs (AMD EPYC 9755, Intel Xeon, Intel Xeon 6975P-C, Intel Xeon Platinum 8488C).", "r²SCAN elastic band in our DFT code, 2 runs (195 atoms): 719 to 729 s each on 16 vCPUs (AMD EPYC).", "HSE06 relaxation in our DFT code (195 atoms): 438 s on 16 vCPUs (AMD EPYC).", "HSE06 single point with a search for lower states in our DFT code (195 atoms): 28 s on one H200.", "HSE06 relaxation of a reaction's end in our DFT code, 2 runs (195 atoms): 362 to 794 s each on 16 vCPUs (AMD EPYC, AMD EPYC 9755).", "HSE06 elastic band in our DFT code (195 atoms): 2,488 s on 32 vCPUs (AMD EPYC 9755).", "HSE06 single point with a search for lower states in our DFT code, 4 runs (195 atoms): 864 to 3,608 s each on 32 vCPUs (AMD EPYC, Intel Xeon).", "HISS single point with a search for lower states in our DFT code, 4 runs (195 atoms): 746 to 2,870 s each on 32 vCPUs (AMD EPYC, AMD EPYC 9755, Intel Xeon).", "HISS single point with a search for lower states in our DFT code (195 atoms): 43 s on one H200.", "r²SCAN displacements of hydrogen in our DFT code, 3 runs (195 atoms): 175 to 453 s each on 16 vCPUs (AMD EPYC, Intel Xeon)."]}